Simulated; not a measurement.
{"formula": "NaInTe2", "space_group": "I4/mcm", "property": "band gap", "method": {"name": "HSE06, without phonons or spin–orbit coupling, but for the values that name the coupling", "program": "dft", "known_error": "In our tests on 150 semiconductors to which it gave 1 to 4 eV, HSE06 missed the measured gap by 0.3 eV on average, and was up to about 1 eV too narrow in ionic ones."}, "notes": ["HSE06's band edges were sought on its k-mesh, at points where the ground state's bands lie at or near their edges, and where its own levels pointed to a narrower gap. So a place that symmetry doesn't fix is usually taken from those bands, and is only rough.", "The change that spin–orbit coupling makes to the gap is from HSE06 made self-consistent with it.", "In our tests on 16 gaps under 4 eV, HSE06 with the coupling was 0.2 eV narrower than measured on average, and it can be 1 eV narrower in an ionic crystal.", "Coordinates of k are in the reciprocal axes of the conventional cell."], "caution": "The crystal's structure or ground state is in some doubt; see the notes after the results.", "values": {"band_gap_eV": 1.34, "gap_type": "indirect", "valence_top_at": "near k = (0.19, 0.19, 0)", "conduction_bottom_at": "zone-boundary point k = (1, 0, 0)", "least_direct_gap_eV": 1.53, "least_direct_gap_at": "zone-boundary point k = (1, 0, 0)", "band_gap_with_spin_orbit_eV": 1.23, "least_direct_gap_with_spin_orbit_eV": 1.52}, "structure": {"cell": {"a": 8.279, "c": 7.198}, "sites": [["Na", "4a", 0, 0, 0.25], ["In", "4b", 0, 0.5, 0.25], ["Te", "8h", 0.1855, 0.6855, 0]], "relaxed_in": "r²SCAN+rVV10", "starting_structure": "a measured one from the Crystallography Open Database"}, "ground_state": {"method": "r²SCAN+rVV10", "program": "dft", "energy_above_hull_meV_per_atom": 0, "band_gap_eV": 0.96, "band_gap_with_spin_orbit_eV": 0.88, "magnetic_order": "none"}, "notes_on_the_results": {"notes": ["The remaining notes are on the crystal's structure and ground state.", "Only estimates put some other structures of this formula higher, so one may still be lower. They rest partly on a stored DFT result in the DFT code's r²SCAN, shifted by a fit to the scale of the DFT code's r²SCAN+rVV10, and partly on a structure that a learned potential relaxed, and DFT didn't."]}, "run_times": {"this_property": ["HSE06 single point with band energies, 2 runs (8 atoms): 11 s (3×3×3 k-mesh, bands at 2 k-points) and 33 s (4×4×4 k-mesh, bands at 4 k-points) on 16 vCPUs.", "HSE06+SOC single point with band energies (8 atoms, 3×3×3 k-mesh, bands at 2 k-points): 67 s on 16 vCPUs (AMD EPYC).", "Together these used 30 vCPU-minutes."]}}